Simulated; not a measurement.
{"formula": "Zn2(O2)(SeO4)2", "space_group": "P2_1/c", "property": "refractive index and optical absorption", "method": {"name": "r²SCAN by independent particles, moved to HSE06's gap, without excitons, local fields, phonons or spin–orbit coupling", "program": "dft", "known_error": "We have no test on magnets, and in our tests on 54 other crystals with direct gaps over 1.2 eV, it missed the refractive index measured below the gap by 3% on average."}, "notes": ["In a magnet one shift for all transitions is crude, and those within an ion's own shell, which colour many such crystals, are missing.", "The onsets share the error of HSE06's gap. We have no test on such magnets, and in our tests on 44 magnetic insulators of 3d metals HSE06 missed the measured gap by 0.7 eV on average.", "The remaining notes are on the crystal's structure and ground state.", "Where the moments lie on non-metals, the gap in r²SCAN can be far narrower than a hybrid functional's.", "r²SCAN can choose the wrong magnetic order, or give one to a crystal that really has none."], "caution": "The crystal's structure or ground state is in some doubt; see the notes after the results.", "structure": {"cell": {"a": 5.469, "b": 8.706, "c": 10.029, "beta": 121.5}, "sites": [["Zn", "4e", 0.1134, 0.2368, 0.0828], ["Se", "4e", 0.2455, 0.5993, 0.2621], ["O", "4e", 0.0111, 0.5931, 0.3177], ["O", "4e", 0.1716, 0.7407, 0.1372], ["O", "4e", 0.2397, 0.0651, 0.6828], ["O", "4e", 0.4317, 0.1311, 0.0861], ["O", "4e", 0.4766, 0.5676, -0.0004]], "relaxed_in": "r²SCAN", "starting_structure": "a calculated one from the Alexandria database"}, "values": {"refractive_index_at_long_wavelengths": 1.66, "electronic_permittivity": 2.74, "refractive_index_at_589_nm": 1.68, "refractive_index_at_589_nm_by_polarisation": {"nearly perpendicular to the ab plane": 1.65, "at 9° from a": 1.66, "along b": 1.72}, "birefringence_at_long_wavelengths": 0.061, "birefringence_at_589_nm": 0.064, "abbe_number": 46, "onset_of_direct_absorption_at_1_per_μm_eV": 5.1, "onset_above_band_gap_eV": 0.19, "onset_of_direct_absorption_at_10_per_μm_eV": 6.08, "direct_absorption_at_589_nm_per_μm": 0, "efficiency_of_an_ideal_solar_cell_0.5_μm_thick_by_direct_absorption_percent": 0.0}, "ground_state": {"method": "r²SCAN", "program": "dft", "energy_above_hull_meV_per_atom": 46, "magnetic_order": "ferromagnetic", "kind_of_order_is_decided_in_this_method": false}, "notes_on_the_results": {"notes": ["Every transition is moved up by 1.57 eV, which makes the least direct gap 4.97 eV, as in HSE06. The band gap in HSE06 is 4.90 eV, and without a phonon or the flip of a spin nothing is absorbed between the two.", "The transition across r²SCAN's least direct gap, at Γ, is forbidden or nearly so: its Kane energy 2|p|²/m is under 0.01 eV. The first transition at that point whose mean Kane energy is 1 eV or more lies 0.95 eV higher.", "The polarisations' onsets lie close together: their spread, from where one reaches 1 per μm to where all do, is 0.07 eV.", "Up to 12 eV, the mean ε₂, smoothed by 0.1 eV, has peaks of 1.8 at 7.3 eV, 2.6 at 8.9 eV, 2.4 at 9.5 eV and 3.2 at 10.9 eV.", "The remaining notes are on the crystal's structure and ground state.", "The magnetic order is undecided, since the lowest states are too close to rank with confidence."]}, "run_times": {"this_property": ["HSE06 single point with band energies (28 atoms, 16 k-points, bands at 5 k-points, spin-polarised): 45 s on 16 vCPUs (AMD EPYC).", "r²SCAN single point with independent-particle optics (28 atoms, 90 k-points, 45-point k-mesh for the optics, 204 bands, k·p interpolation between the k-points, spin-polarised): 67 s on 16 vCPUs (AMD EPYC).", "r²SCAN single point with independent-particle optics (28 atoms, 90 k-points, 1 k-point for the optics, 45 empty bands, spin-polarised): 50 s on 16 vCPUs (AMD EPYC).", "Together these used 43 vCPU-minutes."]}}